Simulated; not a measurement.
{"series": "Ions by the loss of CO from M(CO)4(NMe3), in the gas", "what_changes": "the central atom, M", "about": "These values are gathered from the members' own records, and the series may have further members that aren't given here. A pair of members is compared in the methods that have both. The methods disagree on it if two put it in opposite orders, each by more than any stated margin, and it's otherwise too close to tell if one is within that margin. Signs are counted likewise. A percentage is null where the mean size is within the margin. Agreement between methods doesn't show that they're right.", "quantities": [{"quantity": "the threshold at 0 K of dissociative ionisation, in eV", "methods_and_checks": ["A threshold is the least energy that an electron has to bring for the parts at rest, with no barrier or resonance calculated, and a negative one means that the step gives out energy. Single points in PySCF, in a triple-zeta basis with diffuse functions (quadruple zeta for CCSD(T)), on ωB97X-D3(BJ) structures, with a shared spin–orbit shift and, unless the value is vertical, zero-point energy. A member may never have been made. Each ion has the lowest form that any start reached. Other isomers weren't searched for, and may lie lower. The check that follows covers only the members that are marked as within it. On 16 measured thresholds of dissociative ionisation (of halomethanes, three hydrides and three carbonyls), ωB97M-V is off by a mean of 0.25 eV (2.1%), which passes the limit of 3% that was set beforehand, as do its trends."], "members": [{"member": "e⁻ + Cr(CO)4(NMe3) → Cr(CO)3(NMe3)⁺ + CO + 2 e⁻", "note": "The methods disagree on the spin of Cr(CO)3(NMe3)⁺: the quartet is lower in r²SCAN-D4, by up to 0.04 eV. The relaxed Cr(CO)3(NMe3)⁺ is taken as the sextet in every method. The methods disagree on the spin of Cr(CO)3(NMe3)⁺: the doublet is lower in r²SCAN-D4, by up to 0.12 eV. The relaxed Cr(CO)3(NMe3)⁺ is taken as the sextet in every method. Its own record has more doubts.", "ωB97M-V": 6.85, "PBE0-D3(BJ)": 7.58, "r²SCAN-D4": 8.43, "B2GP-PLYP-D3(BJ)": 8.9}, {"member": "e⁻ + Mo(CO)4(NMe3) → Mo(CO)3(NMe3)⁺ + CO + 2 e⁻", "note": "ωB97M-V lies 0.52 eV outside the other functionals' range for this value, so the main value is unsure. In smaller compounds of transition metals where it did so, CCSD(T) usually lay towards the others.", "ωB97M-V": 8.05, "PBE0-D3(BJ)": 8.56, "r²SCAN-D4": 8.74, "B2GP-PLYP-D3(BJ)": 8.71}, {"member": "e⁻ + W(CO)4(NMe3) → W(CO)3(NMe3)⁺ + CO + 2 e⁻", "note": "ωB97M-V lies 0.53 eV outside the other functionals' range for this value, so the main value is unsure. In smaller compounds of transition metals where it did so, CCSD(T) usually lay towards the others.", "ωB97M-V": 8.26, "PBE0-D3(BJ)": 8.79, "r²SCAN-D4": 8.97, "B2GP-PLYP-D3(BJ)": 8.88}, {"member": "e⁻ + Fe(CO)4(NMe3) → Fe(CO)3(NMe3)⁺ + CO + 2 e⁻", "note": "The methods disagree on the spin of Fe(CO)3(NMe3)⁺: the doublet is lower in r²SCAN-D4 and B2GP-PLYP-D3(BJ), by up to 0.15 eV. The relaxed Fe(CO)3(NMe3)⁺ is taken as the quartet in every method. ωB97M-V lies 0.51 eV outside the other functionals' range for this value, so the main value is unsure. In smaller compounds of transition metals where it did so, CCSD(T) usually lay towards the others. Its own record has more doubts.", "ωB97M-V": 6.88, "PBE0-D3(BJ)": 7.39, "r²SCAN-D4": 8.39, "B2GP-PLYP-D3(BJ)": 9.23}, {"member": "e⁻ + Ru(CO)4(NMe3) → Ru(CO)3(NMe3)⁺ + CO + 2 e⁻", "note": "ωB97M-V lies 0.41 eV outside the other functionals' range for this value, so the main value is unsure. In smaller compounds of transition metals where it did so, CCSD(T) usually lay towards the others.", "ωB97M-V": 7.47, "PBE0-D3(BJ)": 7.87, "r²SCAN-D4": 8.17, "B2GP-PLYP-D3(BJ)": 8.18}], "agreement": {"margin": 0.05, "all methods": {"on_each_member's_sign": {"agree": 5, "disagree": 0}, "on_each_pair's_order": {"agree": 3, "disagree": 6, "too_close_to_tell": 1}}, "PBE0-D3(BJ) against ωB97M-V": {"on_each_member's_sign": {"agree": 5, "disagree": 0}, "on_each_pair's_order": {"agree": 9, "disagree": 0, "too_close_to_tell": 1}, "mean_difference": 0.536, "mean_absolute_difference_as_percent_of_the_mean_size": 7.1, "mean_absolute_difference_in_changes_between_members_as_percent_of_their_mean_size": 17.0}, "r²SCAN-D4 against ωB97M-V": {"on_each_member's_sign": {"agree": 5, "disagree": 0}, "on_each_pair's_order": {"agree": 7, "disagree": 2, "too_close_to_tell": 1}, "mean_difference": 1.04, "mean_absolute_difference_as_percent_of_the_mean_size": 13.8, "mean_absolute_difference_in_changes_between_members_as_percent_of_their_mean_size": 64.9}, "B2GP-PLYP-D3(BJ) against ωB97M-V": {"on_each_member's_sign": {"agree": 5, "disagree": 0}, "on_each_pair's_order": {"agree": 3, "disagree": 5, "too_close_to_tell": 2}, "mean_difference": 1.28, "mean_absolute_difference_as_percent_of_the_mean_size": 17.0, "mean_absolute_difference_in_changes_between_members_as_percent_of_their_mean_size": 121.6}}}, {"quantity": "the threshold at 0 K of dissociative attachment, with the electron on what remains, in eV", "methods_and_checks": ["A threshold is the least energy that an electron has to bring for the parts at rest, with no barrier or resonance calculated, and a negative one means that the step gives out energy. Single points in PySCF, in a triple-zeta basis with diffuse functions (quadruple zeta for CCSD(T)), on ωB97X-D3(BJ) structures, with a shared spin–orbit shift and, unless the value is vertical, zero-point energy. A member may never have been made. Each ion has the lowest form that any start reached. Other isomers weren't searched for, and may lie lower. Thresholds of attachment aren't checked against measurements."], "members": [{"member": "e⁻ + Cr(CO)4(NMe3) → Cr(CO)3(NMe3)⁻ + CO", "note": "The methods disagree on the form of Cr(CO)3(NMe3)⁻: another is lower in B2GP-PLYP-D3(BJ), by up to 0.13 eV. The double hybrid lies 1.27 eV outside the other functionals' range for this value. Either side may be wrong, as where one determinant describes a species badly. Its own record has more doubts.", "ωB97M-V": 0.97, "PBE0-D3(BJ)": 0.95, "r²SCAN-D4": 0.89, "B2GP-PLYP-D3(BJ)": 2.24}, {"member": "e⁻ + Mo(CO)4(NMe3) → Mo(CO)3(NMe3)⁻ + CO", "ωB97M-V": 0.92, "PBE0-D3(BJ)": 0.93, "r²SCAN-D4": 0.88, "B2GP-PLYP-D3(BJ)": 0.87}, {"member": "e⁻ + W(CO)4(NMe3) → W(CO)3(NMe3)⁻ + CO", "ωB97M-V": 0.95, "PBE0-D3(BJ)": 1.01, "r²SCAN-D4": 1.01, "B2GP-PLYP-D3(BJ)": 0.98}, {"member": "e⁻ + Fe(CO)4(NMe3) → Fe(CO)3(NMe3)⁻ + CO", "note": "The double hybrid lies 2.30 eV outside the other functionals' range for this value. Either side may be wrong, as where one determinant describes a species badly. In ωB97M-V, Fe(CO)3(NMe3)⁻ is a mixture of spins (⟨S²⟩ is 0.92, against 0.75 for a pure doublet), and no energy is corrected for that.", "ωB97M-V": 0.42, "PBE0-D3(BJ)": 0.36, "r²SCAN-D4": 0.36, "B2GP-PLYP-D3(BJ)": 2.72}, {"member": "e⁻ + Ru(CO)4(NMe3) → Ru(CO)3(NMe3)⁻ + CO", "ωB97M-V": 0.56, "PBE0-D3(BJ)": 0.55, "r²SCAN-D4": 0.47, "B2GP-PLYP-D3(BJ)": 0.38}], "agreement": {"margin": 0.05, "all methods": {"on_each_member's_sign": {"agree": 5, "disagree": 0}, "on_each_pair's_order": {"agree": 3, "disagree": 5, "too_close_to_tell": 2}}, "PBE0-D3(BJ) against ωB97M-V": {"on_each_member's_sign": {"agree": 5, "disagree": 0}, "on_each_pair's_order": {"agree": 7, "disagree": 0, "too_close_to_tell": 3}, "mean_difference": -0.004, "mean_absolute_difference_as_percent_of_the_mean_size": 4.2, "mean_absolute_difference_in_changes_between_members_as_percent_of_their_mean_size": 18.1}, "r²SCAN-D4 against ωB97M-V": {"on_each_member's_sign": {"agree": 5, "disagree": 0}, "on_each_pair's_order": {"agree": 7, "disagree": 0, "too_close_to_tell": 3}, "mean_difference": -0.042, "mean_absolute_difference_as_percent_of_the_mean_size": 8.6, "mean_absolute_difference_in_changes_between_members_as_percent_of_their_mean_size": 22.8}, "B2GP-PLYP-D3(BJ) against ωB97M-V": {"on_each_member's_sign": {"agree": 5, "disagree": 0}, "on_each_pair's_order": {"agree": 3, "disagree": 4, "too_close_to_tell": 3}, "mean_difference": 0.674, "mean_absolute_difference_as_percent_of_the_mean_size": 100.3, "mean_absolute_difference_in_changes_between_members_as_percent_of_their_mean_size": 421.5}}}]}